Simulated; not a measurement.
{"formula": "SrMg2P2", "space_group": "P-3m1", "property": "Seebeck coefficient against doping and temperature", "of": {"carriers": "holes"}, "method": {"name": "Boltzmann equation at a constant relaxation time, on HSE06's bands with spin–orbit coupling, as our own script fitted them to its levels and r²SCAN's", "program": "The DFT code and BoltzTraP2 26.3.1", "known_error": "In our only tests with gaps over 1 eV in r²SCAN, on three oxides and TiCoSb, whose gaps reach 2.2 eV, it fell short of all 14 measured coefficients, typically by a third."}, "notes": ["BoltzTraP2 interpolated the bands from 356 k-points that symmetry leaves distinct, and misses further points near the edges by about 3 meV.", "Each mass is that of one parabolic band with as many holes and the same conductivity or Seebeck coefficient.", "The values without an axis are for grains of all orientations side by side.", "While one sign of carrier conducts, the coefficient depends on how the relaxation time changes with energy, and not on its length. The second set of values has scattering in proportion to the density of states, which in doped crystals missed measurements by more, nearly always falling short, and sometimes had the wrong sign.", "Doping only moves the Fermi level in the static crystal's bands, which is crude at 10²¹ per cm³. Phonon drag and polarons are left out, and whether the crystal can be so doped or so heated isn't calculated.", "The remaining notes are on the crystal's structure and ground state.", "The gap in r²SCAN is typically 20 to 30% too narrow, by our tests."], "caution": "Some of these results are doubtful; see the notes after them.", "values": {"net_doping_per_cm3": [1e+18, 1e+19, 1e+20, 1e+21], "seebeck_coefficient_microvolt_per_K": {"300 K": [543, 348, 175, 55], "600 K": [653, 455, 264, 102], "900 K": [711, 513, 318, 141]}, "seebeck_coefficient_with_scattering_by_density_of_states_microvolt_per_K": {"300 K": [456, 264, 112, 30], "600 K": [577, 380, 198, 60], "900 K": [640, 443, 251, 87]}, "seebeck_coefficient_by_axis_microvolt_per_K": {"a": {"300 K": [540, 346, 173, 55], "600 K": [652, 454, 263, 102], "900 K": [711, 513, 318, 142]}, "c": {"300 K": [548, 353, 179, 55], "600 K": [656, 458, 266, 102], "900 K": [712, 513, 318, 138]}}, "conductivity_over_relaxation_time_1e18_per_ohm_m_s": {"300 K": [0.036, 0.36, 3.5, 35], "600 K": [0.035, 0.35, 3.5, 34], "900 K": [0.034, 0.34, 3.4, 32]}, "conductivity_over_relaxation_time_by_axis_1e18_per_ohm_m_s": {"a": {"300 K": [0.038, 0.37, 3.6, 35], "600 K": [0.036, 0.36, 3.6, 34], "900 K": [0.035, 0.35, 3.4, 33]}, "c": {"300 K": [0.033, 0.33, 3.4, 34], "600 K": [0.034, 0.34, 3.4, 33], "900 K": [0.033, 0.33, 3.3, 31]}}, "fermi_level_below_the_valence_band_top_eV": {"300 K": [-0.09, -0.03, 0.05, 0.22], "600 K": [-0.25, -0.13, 0.0, 0.21], "900 K": [-0.43, -0.25, -0.06, 0.18]}, "conductivity_mass_in_electron_masses": {"300 K": [0.78, 0.78, 0.8, 0.81], "600 K": [0.8, 0.8, 0.8, 0.83], "900 K": [0.83, 0.83, 0.83, 0.87]}, "seebeck_mass_in_electron_masses": {"300 K": [1.5, 1.5, 1.7, 1.9], "600 K": [1.7, 1.7, 1.8, 1.9], "900 K": [1.8, 1.8, 1.8, 1.9]}, "highest_power_factor_over_relaxation_time_1e10_W_per_m_K2_s": {"300 K": 13, "600 K": 37, "900 K": 64}, "doping_at_that_power_factor_per_cm3": {"300 K": 3e+20, "600 K": 6e+20, "900 K": 1e+21}, "seebeck_coefficient_at_that_power_factor_microvolt_per_K": {"300 K": 109, "600 K": 130, "900 K": 141}, "gap_of_these_bands_eV": 2.09}, "structure": {"cell": {"a": 4.298, "c": 7.257}, "sites": [["Sr", "1a", 0, 0, 0], ["Mg", "2d", "1/3", "2/3", 0.3713], ["P", "2d", "1/3", "2/3", 0.7344]], "relaxed_in": "r²SCAN", "starting_structure": "a calculated one, made by putting other elements into a structure from the Materials Project or the Crystallography Open Database and relaxing it with the learned potential PET-OMat"}, "ground_state": {"method": "r²SCAN", "program": "dft", "energy_above_hull_meV_per_atom": 0, "magnetic_order": "none"}, "notes_on_the_results": {"notes": ["The bands are r²SCAN's, corrected by a fit to HSE06's own levels at 60 k-points. Near the edges the fit misses a point that is left out of it by about 2 meV, on average.", "The bands have a gap of 2.09 eV, against a gap of 1.79 eV in r²SCAN with spin–orbit coupling.", "Within 0.3 eV of their top, the valence bands have maxima at Γ (one valley, shared by 2 bands) and at Γ (one valley, 0.07 eV lower).", "The highest power factor is sought among the dopings of 10¹⁷ to 10²¹ per cm³ that give the coefficient the carriers' own sign, and leave the Fermi level within 0.5 eV of the gap. At 900 K it is still rising at one of those limits."]}, "run_times": {"this_property": ["r²SCAN+SOC single point with band energies, 3 runs (5 atoms, 108 k-points): from 6 s (bands at 12 k-points) to 9 s (bands at 44 k-points) on 4 vCPUs (AMD EPYC), summing to 23 s.", "r²SCAN+SOC single point with band energies, 2 runs (5 atoms, 108 k-points): 11 s (bands at 177 k-points) and 12 s (bands at 176 k-points) on 16 vCPUs (AMD EPYC).", "Gaussian-process model of a hybrid's correction to the bands, 3 runs: 2 s each on 4 vCPUs (Intel Xeon), summing to 6 s.", "HSE06+SOC single point with band energies, 2 runs (5 atoms, 75 k-points, light settings): 40 s (bands at 20 k-points) and 43 s (bands at 28 k-points) on 16 vCPUs (AMD EPYC).", "BoltzTraP2, band interpolation and Boltzmann transport (5 atoms, 7 bands, 356 irreducible k-points): 8 s on 4 vCPUs (Intel Xeon).", "BoltzTraP2, band interpolation and search for valleys (5 atoms, 7 bands, 356 irreducible k-points): 5 s on 4 vCPUs (Intel Xeon).", "Together these used 31 vCPU-minutes."]}}